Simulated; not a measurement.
{"formula": "Ag2ZrTeO6", "space_group": "R-3", "property": "phonon spectrum", "method": {"name": "harmonic phonons by finite displacements in r²SCAN", "program": "The DFT code for the forces and phonopy 4.13 for the interpolation, with our own scripts for the force constants and sums", "known_error": "In our tests of r²SCAN on insulators without moments, the highest optical frequency at Γ, without any longitudinal shift, was typically 1.3% from the measured one (91 crystals) and the entropy at 298 K 1.2% (62), with nine in ten within about 6 and 4%, but one soft polar mode was 30% too low."}, "notes": ["The force constants are from frozen waves at 4 distinct wavevectors, on a superlattice that is at least 11 Å across.", "The LO–TO splitting is from Born charges and ε∞ found by perturbation theory with r²SCAN.", "The sums over the modes are given whether or not the crystal survives to each temperature, and leave out anharmonicity and thermal expansion.", "An instability between the calculated wavevectors could be missed, as could a weak one to a uniform strain.", "The Debye temperature is that of a Debye spectrum with the same mean frequency, and can lie far from the usual one, which rests on the sound waves.", "The dispersion's lines are in the reciprocal axes of the conventional cell, and run from Γ up to the wave that doubles the primitive cell. A point with * is interpolated, which is least sure for the lowest branches, and can make a real mode imaginary. At ζ = 0 the longitudinal modes have their shift for that direction.", "Wavevectors q are in the reciprocal axes of the conventional cell.", "The values leave out spin–orbit coupling.", "The remaining notes are on the crystal's structure and ground state.", "r²SCAN puts Cu's and Ag's filled d levels too high, so such a compound's gap is typically 0.8 to 1.5 eV too narrow, and can close."], "structure": {"cell": {"a": 5.553, "c": 13.817}, "sites": [["Ag", "6c", 0, 0, 0.2497], ["Zr", "3a", 0, 0, 0], ["Te", "3b", 0, 0, 0.5], ["O", "18f", 0.0159, 0.438, 0.2467]], "relaxed_in": "r²SCAN", "starting_structure": "a calculated one, made by putting other elements into a structure from the Materials Project or the Crystallography Open Database and relaxing it with the learned potential PET-OMat"}, "values": {"has_imaginary_modes": false, "highest_frequency_cm-1": 820, "optical_frequencies_at_gamma_cm-1": [74, 81, 81, 88, 113, 113, 122, 122, 206, 215, 215, 235, 252, 252, 314, 344, 360, 360, 379, 417, 417, 600, 600, 625, 643, 643, 820], "frequencies_at_zone_boundary_cm-1": {"q = (1/2, 0, 1/2)": [66, 67, 78, 81, 93, 95, 135, 156, 161, 188, 198, 210, 210, 211, 239, 260, 281, 324, 336, 352, 368, 391, 437, 448, 558, 574, 649, 657, 784, 810], "q = (0, 1/2, 1)": [66, 71, 79, 86, 94, 102, 103, 112, 132, 158, 204, 209, 217, 228, 254, 263, 276, 312, 342, 369, 377, 395, 434, 467, 604, 625, 628, 637, 759, 798], "q = (0, 0, 3/2)": [68, 72, 83, 83, 86, 86, 156, 156, 172, 172, 201, 206, 206, 210, 243, 274, 274, 312, 374, 374, 391, 391, 412, 415, 571, 571, 658, 658, 785, 813]}, "dispersion_cm-1": {"(ζ, 0, 0)": {"ζ = 0": [0, 0, 0, 74, 81, 81, 88, 113, 113, 122, 122, 206, 215, 235, 241, 252, 298, 314, 344, 360, 379, 417, 417, 456, 600, 600, 625, 643, 773, 820], "ζ = 3/4*": [67, 69, 73, 85, 92, 96, 116, 147, 162, 179, 185, 204, 217, 229, 244, 258, 285, 319, 343, 363, 372, 399, 431, 440, 573, 602, 626, 663, 781, 807], "ζ = 3/2": [66, 71, 79, 86, 94, 102, 103, 112, 132, 158, 204, 209, 217, 228, 254, 263, 276, 312, 342, 369, 377, 395, 434, 467, 604, 625, 628, 637, 759, 798]}, "(ζ, ζ, 0)": {"ζ = 0": [0, 0, 0, 74, 81, 81, 88, 113, 113, 122, 122, 206, 215, 235, 241, 252, 298, 314, 344, 360, 379, 417, 417, 456, 600, 600, 625, 643, 773, 820], "ζ = 1/3*": [64, 70, 83, 88, 90, 93, 123, 140, 170, 172, 184, 203, 218, 225, 255, 265, 276, 322, 344, 351, 368, 384, 448, 454, 570, 615, 627, 649, 780, 798], "ζ = 1/2": [66, 71, 79, 86, 94, 102, 103, 112, 132, 158, 204, 209, 217, 228, 254, 263, 276, 312, 342, 369, 377, 395, 434, 467, 604, 625, 628, 637, 759, 798]}, "(0, 0, ζ)": {"ζ = 0": [0, 0, 0, 74, 81, 81, 92, 113, 113, 122, 122, 215, 215, 235, 252, 252, 290, 334, 360, 360, 379, 410, 417, 417, 600, 600, 643, 643, 772, 820], "ζ = 3/4*": [57, 57, 70, 73, 92, 92, 125, 131, 131, 145, 145, 213, 213, 229, 267, 267, 275, 320, 359, 359, 396, 410, 410, 414, 583, 583, 653, 653, 777, 818], "ζ = 3/2": [68, 72, 83, 83, 86, 86, 156, 156, 172, 172, 201, 206, 206, 210, 243, 274, 274, 312, 374, 374, 391, 391, 412, 415, 571, 571, 658, 658, 785, 813]}}, "density_of_states": {"bin_width_cm-1": 50, "percent_of_modes": [0, 20, 8, 8, 12, 8, 7, 9, 5, 2, 0, 5, 7, 2, 0, 4, 2]}, "mean_frequency_cm-1": 313, "mean_frequency_by_element_cm-1": {"Ag": 92, "Zr": 209, "Te": 259, "O": 413}, "debye_temperature_of_the_mean_frequency_K": 600, "widest_gap_cm-1": 96, "branch_groups": [{"branches": 17, "range_cm-1": [0, 298], "kinetic_energy_percent": {"O": 38, "Ag": 35, "Zr": 16, "Te": 11}}, {"branches": 7, "range_cm-1": [312, 467], "kinetic_energy_percent": {"O": 83, "Te": 13}}, {"branches": 4, "range_cm-1": [558, 663], "kinetic_energy_percent": {"O": 97}}, {"branches": 1, "range_cm-1": [759, 785], "kinetic_energy_percent": {"O": 96}}, {"branches": 1, "range_cm-1": [792, 820], "kinetic_energy_percent": {"O": 97}}], "zero_point_energy_meV_per_atom": 58.2, "vibrational_free_energy_meV_per_atom": {"50 K": 58, "100 K": 55, "200 K": 43, "298 K": 22, "600 K": -79, "1000 K": -270}, "vibrational_entropy_J_per_K_mol_atoms": {"50 K": 2.3, "100 K": 7.4, "200 K": 16.7, "298 K": 24.0, "600 K": 39.4, "1000 K": 51.6}, "isochoric_heat_capacity_J_per_K_mol_atoms": {"50 K": 4.7, "100 K": 10.2, "200 K": 16.7, "298 K": 20.0, "600 K": 23.4, "1000 K": 24.3}, "isochoric_specific_heat_at_298_K_J_per_g_K": 0.377, "mean_on_site_force_constant_N_per_m": {"Ag": 64, "Zr": 283, "Te": 673, "O": 200}, "rms_displacement_along_one_axis_at_298_K_Å": {"Ag": 0.102, "Zr": 0.059, "Te": 0.051, "O": 0.09}, "rms_displacement_along_one_axis_at_0_K_Å": {"Ag": 0.043, "Zr": 0.033, "Te": 0.027, "O": 0.059}, "rms_displacement_by_axis_at_298_K_Å": {"Ag": {"c": 0.12, "perpendicular to c": 0.091}, "Zr": {"c": 0.06, "perpendicular to c": 0.059}, "Te": {"c": 0.052, "perpendicular to c": 0.051}, "O": {"c": 0.096, "perpendicular to c": 0.086}}}, "ground_state": {"method": "r²SCAN", "program": "dft", "energy_above_hull_meV_per_atom": 2, "magnetic_order": "none"}, "notes_on_the_results": {"notes": ["The optical frequencies at Γ are without the shift of the longitudinal modes, which takes none above the highest.", "The zone's boundary is listed only where a wave doubles the cell. The softest mode there has 96% of its kinetic energy on Ag, and moves the atoms mostly along c. Ag moves furthest."]}, "run_times": {"this_property": ["r²SCAN single point, 13 runs (10 atoms, 6×6×6 k-mesh): 15 to 35 s each on 4 vCPUs (AMD EPYC), summing to 6.6 min.", "r²SCAN single point, 38 runs (20 atoms, 108 k-points): 14 to 20 s each on 16 vCPUs (AMD EPYC), summing to 11 min.", "r²SCAN DFPT permittivity and Born charges with their ground state (10 atoms, 5×5×5 k-mesh, further k-points of its own for the field's response): 17 s on 16 vCPUs (AMD EPYC).", "phonopy, phonon spectrum and thermal properties from given force constants (10 atoms): 4 s on 4 vCPUs (AMD EPYC).", "phonopy, phonon density of states from given force constants (10 atoms): 2 s on 4 vCPUs (AMD EPYC).", "phonopy, phonon dispersion from given force constants (10 atoms): 1 s on 4 vCPUs (AMD EPYC).", "Together these used 3.4 vCPU-hours."]}}